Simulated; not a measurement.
{"material": "amorphous SiO₂/largely crystalline HfO₂ with an oxide layer of 75% Ce and 25% Al", "family": "dipole layers between amorphous silica and largely crystalline hafnia", "design": {"dopant": "Al", "codopant": "Ce", "share": 75}, "added_cations_1e14_per_cm2": {"Al": 1.81, "Ce": 5.44}, "method": "Learned potentials made this structure. NEP89 quenched the two films, and PET-MAD relaxed them, and then, with every mass set to 25 u, melted the middle of the stack at 5000 K, held it at 3200 K for 4.5 ps, cooled it to 1400 K in 9 ps and then to 100 K, and relaxed it. r²SCAN at 500 eV (PAW, Γ point, dipole correction) then relaxed it for up to 12 steps, towards 0.12 eV/Å. Atoms tagged 0 stayed where the potentials put them, and those tagged 2 moved as one body. The undoped stacks' and crystalline oxides' values were calculated beforehand in the DFT code, with the same PAW files. A threshold shift is the vacuum step of a blank, which is the same stack with a layer of HfO₂, less this stack's.", "check_against_measurements": "This method missed its check: for six elements, differences between mean shifts were 0.32 V off, where 0.25 was allowed and predicting no change gives 0.44. That supports a large change's direction, and not its size. The other quantities are unchecked. Measured with Al alone, in other stacks: +40 mV for each 10¹⁴/cm² (Suarez-Segovia et al., IEEE Electron Device Letters), and +0.12 V for 0.56 nm of its oxide (Zheng et al., IEEE Transactions on Electron Devices, 2022). No measured shift was compared for Ce.", "limits": "There is no silicon channel, gate metal or fixed charge, and the layer was put at the interface by hand. The potentials have no explicit long-range electrostatics. PET-MAD's energies favour large dipoles more than r²SCAN's do, so it probably exaggerates differences between layers. The slab's free faces can set its gap. The melt's height is fixed by an assumed volume for each oxide, which the added thickness mostly repeats.", "note": "This is one small glass. Its step scatters from glass to glass by 0.6 to 1.2 V, depending on the layer, so only the mean of many is a prediction. A state's shares are as the DFT code divides it among the atoms, and another division would give other shares.", "zero_of_the_shifts": "The blank only adds HfO₂ to HfO₂, which should shift nothing, yet its vacuum step lies 0.26 ± 0.05 V from that of the stack with no layer, for an unknown cause. So the zero of these shifts is unsure by about that much, and those from the blank were mostly more negative than the measured ones.", "threshold_shift_of_all_cells_V": {"mean": -0.369, "standard_error": 0.062, "cells": 121, "mean_from_the_stack_with_no_layer": -0.102}, "r2SCAN": {"vacuum_step_hafnia_less_silica_eV": -2.13, "slab_gap_eV": 1.29, "highest_filled_state_shares": {"Si": 0.02, "O": 0.85, "Hf": 0.01, "Ce": 0.13, "Al": 0.0}, "lowest_empty_state_shares": {"Si": 0.0, "O": 0.03, "Hf": 0.0, "Ce": 0.97, "Al": 0.0}, "threshold_shift_V": 0.265, "largest_force_left_eV_per_angstrom": 0.222, "dopants": {"Al": {"effective_coordination_number": 4.43, "oxygen_bond_angstrom": 1.815, "share_of_its_oxygens_on_Si": 0.0, "share_of_its_oxygens_on_Hf": 0.78}, "Ce": {"effective_coordination_number": 4.91, "oxygen_bond_angstrom": 2.236, "share_of_its_oxygens_on_Si": 0.44, "share_of_its_oxygens_on_Hf": 0.48}}, "Si_O_Si_bridges": 41, "oxygens_on_one_Si": 14, "O_O_bonds": 0}, "structure_from_the_learned_potentials": {"cell_angstrom": [10.5, 10.5, 29.0], "elements": "Si O O O O Si O Si O O O O O O O O Si O O O O Si Si O Si Si Si Si O O O O O O O O O Si O O O Si Si O O O Si O Si Si Si Si O O Si O O O O O O O Si Si O O Si Si O Si O O O O O O O Hf O O O O O O Hf Hf Hf Hf Hf Hf Hf O O Hf Hf Hf Hf Hf Hf Hf Hf Hf Hf O O O O O Hf O O O Hf O O Hf O O O O O O O O O O O O O Hf O O Hf O O O O O Hf O O O O O O Ce O Al O O O Ce Al Ce O O O O Ce O O O O O Ce O Ce", "tags": "00000110011001011111111110001000100000011011111001110100100101001111111022111212111212111222212111111221221221112122111222122212221122221112211211111111111111111111111", "positions_angstrom": [[9.438, 1.567, 7.211], [3.667, 6.087, 7.37], [10.252, 8.343, 5.591], [7.912, 2.169, 7.364], [0.241, 3.894, 8.492], [1.571, 6.465, 11.572], [7.469, 2.799, 10.926], [0.986, 3.529, 7.119], [6.335, 0.138, 7.126], [7.224, 5.387, 10.828], [5.645, 1.051, 11.599], [3.45, 8.221, 8.894], [4.907, 9.695, 5.234], [4.905, 3.49, 11.081], [9.073, 8.654, 8.09], [0.373, 1.705, 13.737], [7.664, 10.366, 16.581], [7.453, 7.744, 13.9], [10.172, 10.197, 10.774], [1.981, 5.921, 20.051], [1.123, 5.914, 10.105], [6.354, 6.672, 10.437], [8.157, 9.193, 13.859], [1.271, 8.141, 11.806], [10.364, 5.09, 9.516], [6.342, 1.71, 7.481], [2.511, 9.424, 8.304], [1.383, 8.343, 5.794], [6.114, 2.165, 14.095], [2.467, 2.821, 7.241], [5.47, 8.047, 7.174], [5.261, 2.635, 6.665], [4.555, 0.278, 13.953], [9.355, 0.16, 6.43], [1.267, 4.969, 6.445], [10.402, 2.577, 6.355], [9.43, 6.233, 8.831], [3.481, 10.419, 5.646], [10.253, 1.352, 8.605], [1.827, 10.37, 9.391], [5.195, 6.353, 9.363], [2.72, 5.62, 6.124], [5.916, 0.837, 13.185], [9.604, 4.324, 10.712], [5.885, 1.877, 9.05], [5.838, 7.318, 11.816], [1.5, 1.711, 12.492], [7.583, 8.795, 5.845], [6.082, 9.27, 6.31], [5.934, 2.33, 10.617], [6.012, 7.132, 13.439], [8.814, 7.628, 9.292], [2.229, 6.995, 5.36], [2.138, 3.18, 12.773], [9.071, 9.065, 6.501], [2.196, 9.582, 5.075], [2.276, 0.297, 12.542], [1.453, 8.596, 7.4], [3.56, 4.339, 5.458], [7.24, 7.718, 9.576], [3.37, 10.364, 7.286], [9.45, 7.797, 10.765], [4.518, 7.212, 8.183], [3.714, 2.834, 6.144], [5.695, 6.104, 16.738], [8.454, 4.224, 12.978], [10.276, 8.847, 11.64], [8.142, 4.185, 11.401], [7.156, 10.281, 13.237], [0.535, 0.734, 9.884], [3.139, 5.833, 14.166], [3.457, 1.497, 5.214], [0.331, 9.777, 21.898], [3.835, 2.003, 22.106], [8.575, 9.65, 15.372], [3.799, 8.687, 18.265], [3.134, 6.215, 11.705], [7.334, 0.531, 23.487], [5.497, 3.396, 20.116], [7.33, 9.777, 21.9], [0.94, 1.877, 10.946], [5.665, 8.964, 20.097], [3.276, 3.728, 18.056], [5.582, 6.938, 23.918], [7.321, 5.035, 19.86], [3.833, 0.529, 23.486], [8.976, 2.213, 18.586], [7.528, 9.95, 19.799], [9.172, 7.338, 18.362], [2.082, 8.368, 22.383], [9.082, 3.121, 22.402], [9.08, 4.495, 23.872], [2.083, 1.681, 23.922], [2.009, 7.396, 18.432], [5.582, 8.368, 22.382], [0.38, 10.045, 19.732], [2.331, 2.002, 18.421], [4.72, 1.703, 15.626], [5.357, 7.246, 18.4], [3.673, 4.739, 19.794], [3.773, 9.933, 19.796], [7.331, 5.787, 23.497], [3.831, 5.788, 23.496], [4.255, 1.184, 18.822], [9.081, 6.936, 23.918], [5.58, 9.742, 23.85], [7.275, 6.896, 18.865], [2.08, 4.495, 23.871], [5.583, 3.12, 22.403], [5.408, 5.935, 19.999], [10.462, 3.611, 18.085], [2.012, 3.309, 20.228], [0.332, 5.787, 23.496], [2.68, 1.379, 16.461], [3.83, 4.528, 21.917], [0.333, 0.531, 23.486], [9.218, 0.674, 19.948], [2.101, 0.614, 19.944], [8.668, 1.132, 16.85], [0.331, 4.529, 21.916], [5.582, 4.496, 23.871], [7.332, 4.529, 21.916], [2.078, 8.642, 20.226], [0.332, 2.006, 22.107], [9.085, 9.74, 23.851], [2.081, 6.937, 23.916], [0.325, 8.719, 18.186], [3.832, 7.251, 22.101], [0.331, 7.25, 22.099], [9.082, 8.366, 22.383], [0.392, 6.074, 18.095], [9.112, 3.382, 20.332], [2.084, 3.12, 22.402], [9.083, 1.68, 23.924], [7.332, 7.25, 22.1], [7.334, 2.005, 22.108], [4.043, 3.534, 14.982], [0.465, 1.056, 18.105], [0.332, 4.725, 19.811], [5.585, 1.68, 23.925], [2.083, 9.742, 23.851], [3.673, 6.156, 18.316], [9.108, 8.648, 20.206], [3.827, 9.776, 21.898], [6.14, 0.198, 16.269], [7.02, 4.629, 15.928], [7.013, 1.244, 19.054], [10.109, 4.894, 16.794], [4.807, 8.034, 14.05], [7.61, 3.869, 18.268], [9.576, 9.096, 13.071], [4.031, 4.469, 12.826], [5.678, 2.319, 18.685], [3.159, 5.284, 16.111], [5.972, 5.574, 13.867], [8.987, 3.895, 15.662], [0.624, 5.792, 12.705], [2.281, 7.148, 16.481], [10.478, 4.105, 13.759], [0.929, 4.669, 15.63], [9.195, 5.938, 19.943], [7.819, 9.262, 17.845], [1.565, 9.551, 15.033], [8.772, 6.148, 16.766], [3.074, 9.064, 13.532], [5.683, 2.818, 16.988], [0.541, 0.536, 15.789]]}, "structure_after_r2SCAN": {"cell_angstrom": [10.5, 10.5, 29.0], "elements": "Si O O O O Si O Si O O O O O O O O Si O O O O Si Si O Si Si Si Si O O O O O O O O O Si O O O Si Si O O O Si O Si Si Si Si O O Si O O O O O O O Si Si O O Si Si O Si O O O O O O O Hf O O O O O O Hf Hf Hf Hf Hf Hf Hf O O Hf Hf Hf Hf Hf Hf Hf Hf Hf Hf O O O O O Hf O O O Hf O O Hf O O O O O O O O O O O O O Hf O O Hf O O O O O Hf O O O O O O Ce O Al O O O Ce Al Ce O O O O Ce O O O O O Ce O Ce", "tags": "00000110011001011111111110001000100000011011111001110100100101001111111022111212111212111222212111111221221221112122111222122212221122221112211211111111111111111111111", "positions_angstrom": [[9.438, 1.567, 7.211], [3.667, 6.087, 7.37], [10.252, 8.343, 5.591], [7.912, 2.169, 7.364], [0.241, 3.894, 8.492], [1.683, 6.56, 11.375], [7.492, 2.832, 11.008], [0.986, 3.529, 7.119], [6.335, 0.138, 7.126], [7.181, 5.419, 10.914], [5.608, 1.02, 11.508], [3.45, 8.221, 8.894], [4.907, 9.695, 5.234], [4.949, 3.502, 10.954], [9.073, 8.654, 8.09], [0.432, 1.928, 13.649], [7.891, 10.822, 16.358], [7.664, 7.842, 13.78], [10.2, 10.233, 10.719], [2.367, 6.561, 19.73], [1.144, 5.957, 9.972], [6.371, 6.732, 10.458], [8.294, 9.343, 13.736], [1.415, 8.202, 11.673], [10.368, 5.098, 9.494], [6.342, 1.71, 7.481], [2.511, 9.424, 8.304], [1.383, 8.343, 5.794], [6.144, 2.328, 13.795], [2.467, 2.821, 7.241], [5.47, 8.047, 7.174], [5.261, 2.635, 6.665], [4.624, 0.422, 14.022], [9.355, 0.16, 6.43], [1.267, 4.969, 6.445], [10.402, 2.577, 6.355], [9.43, 6.233, 8.831], [3.481, 10.419, 5.646], [10.253, 1.352, 8.605], [1.861, 10.391, 9.384], [5.252, 6.387, 9.358], [2.72, 5.62, 6.124], [5.915, 0.868, 13.095], [9.617, 4.38, 10.74], [5.945, 1.879, 9.046], [5.809, 7.402, 11.824], [1.634, 1.729, 12.465], [7.583, 8.795, 5.845], [6.082, 9.27, 6.31], [5.987, 2.319, 10.592], [6.14, 7.332, 13.428], [8.857, 7.643, 9.304], [2.229, 6.995, 5.36], [2.336, 3.197, 12.676], [9.071, 9.065, 6.501], [2.196, 9.582, 5.075], [2.304, 0.304, 12.731], [1.453, 8.596, 7.4], [3.56, 4.339, 5.458], [7.301, 7.768, 9.66], [3.37, 10.364, 7.286], [9.562, 7.812, 10.747], [4.518, 7.212, 8.183], [3.714, 2.834, 6.144], [6.131, 6.596, 16.52], [8.509, 4.374, 13.027], [10.409, 8.891, 11.57], [8.156, 4.241, 11.453], [7.206, 10.356, 13.117], [0.582, 0.767, 9.86], [3.316, 6.492, 13.851], [3.457, 1.497, 5.214], [0.681, 10.39, 21.587], [4.185, 2.616, 21.795], [8.696, 9.966, 15.193], [4.189, 9.298, 17.944], [3.223, 6.132, 11.37], [7.684, 1.144, 23.175], [5.853, 4.001, 19.784], [7.679, 10.389, 21.588], [1.046, 1.881, 10.931], [6.0, 9.558, 19.824], [3.623, 4.302, 17.748], [5.931, 7.55, 23.606], [7.676, 5.599, 19.548], [4.183, 1.142, 23.174], [9.318, 2.779, 18.328], [7.858, 10.542, 19.527], [9.524, 7.895, 18.031], [2.432, 8.981, 22.071], [9.432, 3.734, 22.091], [9.43, 5.108, 23.56], [2.433, 2.294, 23.611], [2.404, 8.048, 18.068], [5.932, 8.98, 22.071], [0.702, 10.638, 19.449], [2.613, 2.608, 18.143], [4.894, 2.086, 15.412], [5.742, 7.82, 18.073], [4.033, 5.351, 19.459], [4.134, 10.55, 19.474], [7.681, 6.4, 23.185], [4.181, 6.401, 23.185], [4.59, 1.809, 18.51], [9.431, 7.549, 23.606], [5.93, 10.355, 23.538], [7.647, 7.431, 18.577], [2.43, 5.108, 23.56], [5.933, 3.732, 22.092], [5.747, 6.536, 19.675], [10.867, 4.193, 17.858], [2.371, 3.93, 19.938], [0.681, 6.4, 23.184], [2.874, 1.793, 16.266], [4.18, 5.14, 21.606], [0.683, 1.144, 23.174], [9.529, 1.266, 19.711], [2.439, 1.207, 19.636], [8.957, 1.546, 16.602], [0.681, 5.142, 21.604], [5.932, 5.108, 23.559], [7.682, 5.142, 21.605], [2.434, 9.242, 19.873], [0.682, 2.618, 21.795], [9.435, 10.353, 23.539], [2.431, 7.55, 23.604], [0.656, 9.344, 17.86], [4.182, 7.864, 21.789], [0.681, 7.863, 21.787], [9.432, 8.979, 22.071], [0.843, 6.684, 17.724], [9.434, 3.987, 20.019], [2.434, 3.732, 22.091], [9.433, 2.292, 23.613], [7.682, 7.863, 21.788], [7.684, 2.618, 21.796], [4.112, 3.883, 14.72], [0.706, 1.682, 17.905], [0.736, 5.359, 19.515], [5.935, 2.293, 23.613], [2.433, 10.355, 23.539], [4.01, 6.758, 17.94], [9.461, 9.238, 19.899], [4.177, 10.389, 21.586], [6.37, 0.693, 16.141], [7.399, 5.069, 15.67], [7.342, 1.826, 18.766], [10.543, 5.42, 16.524], [5.144, 8.345, 14.182], [7.905, 4.385, 17.975], [9.728, 9.189, 13.003], [4.121, 4.601, 12.565], [6.032, 2.922, 18.339], [3.554, 5.792, 15.744], [6.038, 5.778, 13.888], [9.437, 4.251, 15.571], [0.81, 5.896, 12.569], [2.808, 7.939, 16.023], [10.662, 4.255, 13.637], [1.34, 5.137, 15.364], [9.585, 6.522, 19.592], [8.068, 9.748, 17.628], [1.352, 9.754, 15.07], [9.167, 6.616, 16.491], [3.116, 8.97, 13.985], [5.998, 3.365, 16.61], [0.662, 0.91, 15.692]]}, "run_times": ["melt and quench of 2 cells with the learned potential PET-MAD, 64 runs (167 atoms): 2,063 to 5,557 s each on 4 vCPUs (AMD EPYC, Intel Xeon).", "r²SCAN relaxation, 128 runs (167 atoms): 404 to 10,695 s each on 16 vCPUs (AMD EPYC, Intel Xeon).", "HSE06 single point, 3 runs (167 atoms): 471 to 1,102 s each on 16 vCPUs (AMD EPYC, Intel Xeon)."]}